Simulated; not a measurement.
{"material": "amorphous Sc₀.₅Si₀.₅O₁.₀₇N₀.₄₆ on GaN", "family": "amorphous insulators on GaN and silicon carbide", "design": {"channel": "GaN", "host": "Si", "guest": "Sc", "share": 0.5, "nitrogen": 0.3}, "what": "one cell of amorphous Sc₀.₅Si₀.₅O₁.₀₇N₀.₄₆", "formula": "Sc23N21O49Si23", "method": "Quenched from the melt with the learned potential PET-MAD, which also gave the vibrations, and relaxed with its cell in r²SCAN (our DFT code). The gap with vibrations is from one snapshot, so its difference from the gap at rest is noisy. A gap is at Γ. It passes over one filled level for every 20 anions, and up to as many empty ones that are spread over fewer than ten atoms. The optical permittivity is from r²SCAN in VASP.", "check_against_measurements": {"summary": "Barriers for holes were compared with 18 photoemission values from three groups, mostly of simple oxides on GaN. A change of insulator within one group's values was 0.63 eV off, against 1.03 eV for predicting no change, but among the metal oxides alone it was hardly better than predicting no change. Barriers for electrons failed the same check (1.6 eV off, no better than no change), and oxynitrides, the interface's own dipole and the other properties are unchecked.", "properties": {"barrier for holes": {"bar": "missed, with an error in a change of 0.63 eV, where 0.5 was allowed and predicting no change gives 1.03", "least_change_taken_as_resolved": "0.65 eV"}}, "failed": {"barrier for electrons": "an error in a change of 1.63 eV, against a bar of 0.50 and 1.60 for predicting no change"}}, "known_limit": "Against 12 measured cases on GaN and SiC, ten of this method's conduction edges were within about 0.8 eV, as often high as low. MgO's was about 3 eV too low, and that of an oxide of Al and Ti 1.5 eV too high. So a change in the barrier for electrons between insulators was no better than predicting none.", "caveats": ["By our own rule, a cell is partly crystallised if its cations' strongest Bragg peak is over half a perfect crystal's. Glassy ones have 0.15 to 0.4 of it, and some lie between.", "The hybrid's gaps of these glasses can miss those of real films by about 2 eV either way. Silica's is 9.9 eV against a measured 8.9 (Afanas'ev and Stesmans, 2000), and MgO's barriers on GaN are 2.3 eV for holes and 0.1 for electrons, against a measured 1.2 and 2.8 (Supardan and colleagues, 2019)."], "quench_ps": 14.4, "partly_crystallised": false, "density_g_cm3": 3.115, "optical_permittivity_zz": 3.688, "gap_ev": {"r2scan": 3.761, "hse06": 4.771, "dielectric_dependent_pbe0": 5.731, "dielectric_dependent_pbe0_with_vibrations": 5.526}, "cations": {"Sc": {"anions_around": 5.739, "median_bond_angstrom": 2.156}, "Si": {"anions_around": 4.0, "median_bond_angstrom": 1.665}}, "largest_force_left_ev_angstrom": 0.042, "structure_from_learned_potential": {"lattice_angstrom": [[11.4, 0.0, 0.0], [0.0, 11.4, 0.0], [0.0, 0.0, 11.4]], "sites_fractional": [["O", 0.5192, 0.3027, 0.7135], ["N", 0.9156, 0.3112, 0.0159], ["O", 0.6835, 0.6454, 0.616], ["O", 0.3986, 0.7753, 0.1804], ["Sc", 0.6512, 0.6787, 0.4094], ["O", 0.7684, 0.4328, 0.5922], ["N", 0.38, 0.0414, 0.8811], ["Sc", 0.0311, 0.4843, 0.7075], ["Si", 0.2155, 0.3654, 0.9234], ["Sc", 0.4617, 0.5322, 0.9004], ["O", 0.9285, 0.8708, 0.8842], ["Sc", 0.6391, 0.7983, 0.0266], ["Si", 0.1919, 0.7648, 0.4164], ["N", 0.5208, 0.7924, 0.7238], ["Sc", 0.3717, 0.3959, 0.6763], ["O", 0.9294, 0.6825, 0.1906], ["Sc", 0.1272, 0.9882, 0.2065], ["Si", 0.3667, 0.7292, 0.0449], ["Sc", 0.4234, 0.2251, 0.8716], ["Sc", 0.9276, 0.7603, 0.5257], ["O", 0.6727, 0.8162, 0.2725], ["O", 0.8887, 0.9045, 0.411], ["O", 0.8904, 0.0708, 0.985], ["O", 0.2426, 0.7922, 0.5567], ["Si", 0.176, 0.8935, 0.6377], ["Si", 0.1535, 0.8386, 0.9193], ["O", 0.1583, 0.5414, 0.6094], ["N", 0.7807, 0.8951, 0.073], ["O", 0.2877, 0.8116, 0.964], ["O", 0.9555, 0.3192, 0.6457], ["O", 0.4059, 0.564, 0.7124], ["Sc", 0.9553, 0.5242, 0.3126], ["O", 0.7276, 0.4179, 0.1561], ["Si", 0.237, 0.504, 0.1438], ["Si", 0.8231, 0.3563, 0.6997], ["N", 0.911, 0.0973, 0.5567], ["Si", 0.614, 0.1944, 0.7176], ["Si", 0.6279, 0.6926, 0.7465], ["N", 0.2136, 0.3837, 0.0706], ["O", 0.2526, 0.6327, 0.4084], ["O", 0.4789, 0.674, 0.4607], ["N", 0.5898, 0.0798, 0.6273], ["O", 0.0949, 0.4513, 0.4014], ["N", 0.3625, 0.1893, 0.4924], ["O", 0.0561, 0.9086, 0.5565], ["Sc", 0.5337, 0.9653, 0.7928], ["Si", 0.2627, 0.1542, 0.5909], ["O", 0.9164, 0.6151, 0.6439], ["O", 0.1119, 0.5743, 0.1713], ["O", 0.695, 0.6264, 0.0633], ["N", 0.0891, 0.4094, 0.8596], ["Si", 0.8113, 0.8646, 0.7983], ["Si", 0.6159, 0.9155, 0.3618], ["Si", 0.016, 0.6426, 0.0811], ["Si", 0.8335, 0.316, 0.142], ["O", 0.5158, 0.2555, 0.3154], ["Si", 0.9561, 0.4247, 0.9305], ["N", 0.2487, 0.0162, 0.6458], ["O", 0.0511, 0.0596, 0.3566], ["N", 0.8588, 0.4423, 0.8126], ["O", 0.1564, 0.8358, 0.7714], ["Sc", 0.7768, 0.5832, 0.9098], ["Sc", 0.7034, 0.0661, 0.9938], ["O", 0.0841, 0.7401, 0.9984], ["Sc", 0.4074, 0.7058, 0.6167], ["O", 0.039, 0.1406, 0.7716], ["O", 0.6794, 0.0419, 0.3896], ["N", 0.4424, 0.187, 0.0607], ["N", 0.5824, 0.5751, 0.271], ["N", 0.7341, 0.745, 0.8419], ["N", 0.4745, 0.9518, 0.3385], ["O", 0.7318, 0.2053, 0.124], ["O", 0.2888, 0.2254, 0.7158], ["O", 0.8397, 0.8632, 0.6581], ["Sc", 0.023, 0.1777, 0.9665], ["Sc", 0.3614, 0.32, 0.3717], ["Sc", 0.8492, 0.8344, 0.2309], ["Si", 0.3653, 0.9026, 0.2549], ["N", 0.9385, 0.5572, 0.9938], ["O", 0.5352, 0.4513, 0.061], ["Sc", 0.4197, 0.6206, 0.3069], ["Si", 0.0057, 0.1799, 0.6381], ["O", 0.4854, 0.699, 0.9784], ["Sc", 0.2616, 0.2187, 0.1186], ["O", 0.7497, 0.239, 0.7141], ["Sc", 0.5135, 0.1165, 0.4423], ["O", 0.3176, 0.4364, 0.4995], ["O", 0.6138, 0.5637, 0.8177], ["O", 0.2304, 0.2506, 0.2867], ["Sc", 0.7408, 0.996, 0.5604], ["Si", 0.4294, 0.0389, 0.024], ["O", 0.7239, 0.9754, 0.8242], ["Sc", 0.5689, 0.2828, 0.152], ["O", 0.2093, 0.2149, 0.9354], ["N", 0.3467, 0.3969, 0.864], ["Si", 0.9799, 0.003, 0.4674], ["O", 0.6507, 0.8494, 0.4858], ["O", 0.5954, 0.1558, 0.8577], ["O", 0.1282, 0.9745, 0.9522], ["O", 0.3215, 0.4793, 0.2558], ["Si", 0.7992, 0.5696, 0.5721], ["O", 0.9916, 0.9113, 0.1339], ["O", 0.1249, 0.1991, 0.5544], ["O", 0.0942, 0.1472, 0.1396], ["Sc", 0.0597, 0.2464, 0.3181], ["Si", 0.9098, 0.9332, 0.0147], ["Sc", 0.2152, 0.0728, 0.8177], ["N", 0.827, 0.6162, 0.4332], ["N", 0.2331, 0.8658, 0.3164], ["O", 0.0567, 0.7244, 0.4159], ["Si", 0.1989, 0.5132, 0.4773], ["O", 0.3277, 0.9942, 0.1419], ["N", 0.5516, 0.9563, 0.0147], ["N", 0.9238, 0.3476, 0.2586], ["O", 0.3079, 0.6002, 0.0605], ["Si", 0.6318, 0.5262, 0.1429]]}, "structure_after_r2scan": {"lattice_angstrom": [[11.668, 0.025, -0.071], [0.025, 11.622, 0.096], [-0.071, 0.096, 10.844]], "sites_fractional": [["O", 0.5173, 0.3, 0.7092], ["N", 0.9148, 0.3112, 0.0157], ["O", 0.6854, 0.6441, 0.6132], ["O", 0.4022, 0.7734, 0.1829], ["Sc", 0.6436, 0.6852, 0.4153], ["O", 0.7763, 0.4392, 0.5733], ["N", 0.3845, 0.0435, 0.8775], ["Sc", 0.0315, 0.4773, 0.6856], ["Si", 0.2136, 0.3619, 0.9157], ["Sc", 0.4651, 0.5307, 0.9021], ["O", 0.9272, 0.8741, 0.8859], ["Sc", 0.6325, 0.8002, 0.0593], ["Si", 0.1906, 0.7675, 0.4126], ["N", 0.525, 0.7921, 0.726], ["Sc", 0.3733, 0.398, 0.6759], ["O", 0.9357, 0.6731, 0.1906], ["Sc", 0.1285, 0.979, 0.1869], ["Si", 0.3711, 0.7245, 0.0429], ["Sc", 0.4242, 0.2233, 0.8683], ["Sc", 0.9308, 0.7629, 0.529], ["O", 0.6601, 0.8154, 0.2628], ["O", 0.8839, 0.9041, 0.4066], ["O", 0.8926, 0.0691, 0.9943], ["O", 0.2419, 0.8001, 0.5565], ["Si", 0.1731, 0.8996, 0.6345], ["Si", 0.1573, 0.8363, 0.9252], ["O", 0.1716, 0.5575, 0.632], ["N", 0.7788, 0.8926, 0.0781], ["O", 0.2911, 0.806, 0.9595], ["O", 0.9494, 0.3132, 0.6355], ["O", 0.4143, 0.5628, 0.7155], ["Sc", 0.9489, 0.5165, 0.3144], ["O", 0.7359, 0.4206, 0.1671], ["Si", 0.2395, 0.5019, 0.1411], ["Si", 0.8222, 0.3579, 0.6886], ["N", 0.9113, 0.0969, 0.5452], ["Si", 0.6141, 0.1964, 0.715], ["Si", 0.631, 0.6936, 0.7495], ["N", 0.2129, 0.3833, 0.0686], ["O", 0.2503, 0.637, 0.4101], ["O", 0.4739, 0.6833, 0.4652], ["N", 0.5914, 0.0822, 0.6234], ["O", 0.0772, 0.4755, 0.4351], ["N", 0.3586, 0.1853, 0.4854], ["O", 0.051, 0.9091, 0.5586], ["Sc", 0.538, 0.9636, 0.7936], ["Si", 0.2561, 0.1569, 0.5845], ["O", 0.9183, 0.6147, 0.6405], ["O", 0.1195, 0.571, 0.1725], ["O", 0.6999, 0.6262, 0.0748], ["N", 0.0859, 0.399, 0.8484], ["Si", 0.8099, 0.8632, 0.7995], ["Si", 0.6109, 0.9174, 0.356], ["Si", 0.0224, 0.6368, 0.08], ["Si", 0.8339, 0.3149, 0.1474], ["O", 0.5148, 0.2632, 0.3206], ["Si", 0.9579, 0.4226, 0.9247], ["N", 0.2397, 0.0216, 0.6418], ["O", 0.0546, 0.0457, 0.3488], ["N", 0.8588, 0.4423, 0.805], ["O", 0.1532, 0.8427, 0.7732], ["Sc", 0.7804, 0.5834, 0.9145], ["Sc", 0.706, 0.0625, 0.9984], ["O", 0.0886, 0.737, 0.9997], ["Sc", 0.4025, 0.7101, 0.6261], ["O", 0.0389, 0.139, 0.7691], ["O", 0.673, 0.0416, 0.3768], ["N", 0.4411, 0.1864, 0.0659], ["N", 0.5786, 0.5722, 0.2803], ["N", 0.7405, 0.7425, 0.841], ["N", 0.4712, 0.9515, 0.34], ["O", 0.7319, 0.2098, 0.1258], ["O", 0.2844, 0.2275, 0.7123], ["O", 0.8387, 0.8658, 0.6532], ["Sc", 0.0181, 0.1814, 0.963], ["Sc", 0.3587, 0.3239, 0.3714], ["Sc", 0.8499, 0.8158, 0.2396], ["Si", 0.3645, 0.9004, 0.2548], ["N", 0.9473, 0.5535, 0.9882], ["O", 0.5448, 0.4489, 0.0637], ["Sc", 0.4184, 0.6181, 0.3101], ["Si", 0.0027, 0.179, 0.6291], ["O", 0.4904, 0.6969, 0.981], ["Sc", 0.2594, 0.2191, 0.1212], ["O", 0.7434, 0.247, 0.7022], ["Sc", 0.5098, 0.1172, 0.4391], ["O", 0.3045, 0.4369, 0.5017], ["O", 0.6178, 0.5666, 0.824], ["O", 0.2211, 0.2632, 0.2911], ["Sc", 0.7419, 0.9992, 0.5546], ["Si", 0.4335, 0.0407, 0.0285], ["O", 0.7237, 0.9726, 0.8228], ["Sc", 0.5707, 0.2823, 0.1517], ["O", 0.2075, 0.2142, 0.9341], ["N", 0.3471, 0.3932, 0.8642], ["Si", 0.9771, 0.9982, 0.4606], ["O", 0.6525, 0.8538, 0.4852], ["O", 0.5996, 0.1565, 0.8618], ["O", 0.1368, 0.967, 0.9714], ["O", 0.3234, 0.4793, 0.2589], ["Si", 0.8014, 0.5759, 0.565], ["O", 0.986, 0.8996, 0.1423], ["O", 0.1199, 0.202, 0.5416], ["O", 0.0973, 0.1451, 0.1391], ["Sc", 0.0589, 0.2264, 0.3173], ["Si", 0.9054, 0.932, 0.0209], ["Sc", 0.2173, 0.0716, 0.823], ["N", 0.8241, 0.6325, 0.4218], ["N", 0.2329, 0.8648, 0.3071], ["O", 0.058, 0.7346, 0.4146], ["Si", 0.1961, 0.5259, 0.4901], ["O", 0.3318, 0.9923, 0.1367], ["N", 0.5546, 0.9596, 0.0218], ["N", 0.9271, 0.34, 0.2683], ["O", 0.3139, 0.5971, 0.0564], ["Si", 0.6371, 0.5232, 0.152]]}, "run_times": ["r²SCAN and HSE06 on the channel's crystal in our DFT code (4 atoms): 11 s on 16 vCPUs (Intel Xeon).", "melt, quench and vibrations of the glass with PET-MAD, 6 runs (116 atoms): 2,148 to 4,333 s each on 4 vCPUs (AMD EPYC).", "r²SCAN relaxation of the glass in our DFT code, 6 runs (116 atoms): 137 to 401 s each on 16 vCPUs (AMD EPYC, Intel Xeon).", "levels of the glass in our DFT code, once with HSE06 and twice with dielectric-dependent PBE0, 6 runs (116 atoms): 233 to 393 s each on 16 vCPUs (AMD EPYC, Intel Xeon).", "melt and quench of the insulator on the channel with PET-MAD, 10 runs (297 atoms): 944 to 4,767 s each on 16 vCPUs (AMD EPYC, Intel Xeon).", "r²SCAN relaxation of the stack in our DFT code, 10 runs (387 atoms): 344 to 1,534 s each on 16 vCPUs (AMD EPYC, Intel Xeon)."]}